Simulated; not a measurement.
{"formula": "Rb3Ag2CaF9", "space_group": "P-3m1", "property": "relaxed structure and formation energy", "method": {"name": "r²SCAN", "program": "dft", "known_error": "On oxides and halides in our tests, it missed measured formation enthalpies by 0.07 eV per atom and volumes by 1% on average. Its competing phases and elements may have used any of our builds. Put on one zero, their energies agreed within 0.13 meV per atom in nine of ten, but about one magnetic run in fifty ended in another state."}, "notes": ["A learned potential took the relaxation's first steps, and DFT finished it. No distortion of lower symmetry was looked for, except any that an order of spins or orbitals brings, so the crystal may be unstable against one.", "The hull is built from a list of measured and predicted phases of these elements, in the same method. Most of those were relaxed by a learned potential and then loosely by DFT, which in a few left the potential's cell as it was.", "In our tests the cohesive energies of 22 transition metals missed by 0.4 eV per atom on average, and a compound carries its elements' errors in proportion.", "A label such as Rb1 counts that element's sites, in the structure's order.", "The formation energy is relative to bcc Rb, fcc Ag, fcc Ca and F₂ molecules.", "Our list of phases has no other structure of this formula, so none was compared.", "Its gap is called direct or indirect in the zone of the magnetic cell, which is twice as large as the crystal's primitive cell and folds its bands.", "r²SCAN can choose the wrong magnetic order, or give one to a crystal that really has none."], "caution": "Some of these results are doubtful; see the notes after them.", "values": {"formation_energy_eV_per_atom": -2.592, "energy_above_hull_meV_per_atom": 27, "cohesive_energy_eV_per_atom": 3.79, "band_gap_eV": 0.32, "gap_is_direct": true, "least_direct_gap_eV": 0.32, "density_g_per_cm3": 4.46, "volume_Å3_per_atom": 16.94, "magnetic_order": "antiferromagnetic", "kind_of_order_is_decided_in_this_method": true, "net_moment_μB_per_formula_unit": 0.0, "dimensions_of_bonding": 3, "is_polar": false, "nearest_neighbours_Å": {"Ag–F": 2.18, "Ca–F": 2.21, "Rb–F": 3.08}, "neighbours": {"Rb1": "12 F (6 at 3.08 and 6 at 3.11 Å) [RbF₁₂ cuboctahedron]", "Rb2": "12 F (3 at 3.09, 6 at 3.11 and 3 at 3.14 Å) [RbF₁₂ cuboctahedron]", "Ag": "6 F (3 at 2.18 and 3 at 2.20 Å) [AgF₆ octahedron]", "Ca": "6 F at 2.21 Å [CaF₆ octahedron]", "F1": "2 Ag at 2.18 Å (180° apart) and 4 Rb (2 at 3.09 and 2 at 3.11 Å)", "F2": "1 Ag at 2.20 Å, 1 Ca at 2.21 Å and 4 Rb (1 at 3.08, 2 at 3.11 and 1 at 3.14 Å)"}, "shortest_distances_of_other_pairs_Å": {"Rb–Ag": 3.75, "Rb–Ca": 3.8}, "lowest_mixture_of_other_formulas": [{"formula": "RbAgF3", "space_group": "I4/mcm", "share_of_atoms": 0.667, "formation_energy_eV_per_atom": -2.067, "structure_is_from": "the Materials Project"}, {"formula": "RbCaF3", "space_group": "Pm-3m", "share_of_atoms": 0.333, "formation_energy_eV_per_atom": -3.72, "structure_is_from": "the Materials Project"}], "energy_above_that_mixture_meV_per_atom": 27}, "structure": {"cell": {"a": 6.211, "c": 7.607}, "sites": [["Rb", "1a", 0, 0, 0], ["Rb", "2d", "1/3", "2/3", 0.331], ["Ag", "2d", "1/3", "2/3", 0.8375], ["Ca", "1b", 0, 0, 0.5], ["F", "3e", 0.5, 0, 0], ["F", "6i", 0.1665, 0.8335, 0.67]], "relaxed_in": "r²SCAN", "before_relaxation": {"source": "a calculated one from the Alexandria database", "space_group": "P-3m1", "cell": {"a": 6.316, "c": 7.739}, "sites": [["Rb", "1a", 0, 0, 0], ["Rb", "2d", "1/3", "2/3", 0.3313], ["Ag", "2d", "1/3", "2/3", 0.837], ["Ca", "1b", 0, 0, 0.5], ["F", "3e", 0.5, 0, 0], ["F", "6i", 0.166, 0.834, 0.6695]]}}, "notes_on_the_results": {"notes": ["Through its 6 F, Ag shares corners with 3 Ag (Ag–F–Ag 180°) and 3 Ca. Through its 6 F, Ca shares corners with 6 Ag. That count leaves out Rb.", "In its magnetic order, a distortion strains the crystal by up to 1.0% and shifts atoms by up to 0.03 Å, which is averaged out in the structure that is given. Before that averaging, Ag has 6 F at 2.15 to 2.22 Å.", "Without a U, the gap in r²SCAN of a compound with moments on an open d shell can be several times too narrow."]}, "run_times": {"relaxation_and_ground_state": ["The learned potential PET-MAD, first guess at the structure, which DFT may not use (15 atoms): 16 s on 4 vCPUs (AMD EPYC).", "r²SCAN single point, 4 runs (15 atoms): from 11 s (100 k-points, light settings) to 32 s (100 k-points, spin-polarised, light settings) on 4 vCPUs (Intel Xeon), summing to 85 s.", "r²SCAN single point, 11 runs (spin-polarised): from 7 s (15 atoms, 192 k-points, light settings) to 82 s (30 atoms, 224 k-points) on 16 vCPUs (Intel Xeon), summing to 5.8 min.", "r²SCAN relaxation, 2 runs (spin-polarised, 5 steps): 19 s (15 atoms, 144 k-points) and 33 s (30 atoms, 36 k-points) on 16 vCPUs (Intel Xeon).", "r²SCAN single point (15 atoms, 100 k-points, spin-polarised, light settings): 2.0 min on 4 vCPUs (Intel Xeon).", "r²SCAN single point with band energies, 3 runs (30 atoms, 224 k-points, spin-polarised): from 71 s (bands at 93 k-points) to 2.1 min (bands at 20 k-points) on 16 vCPUs, summing to 5.0 min.", "Together these used 3.4 vCPU-hours."]}}